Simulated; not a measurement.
{"material": "amorphous Si₆₀B₂₃Al₁₇ oxynitride with 35% N", "family": "silicate glasses and oxynitrides", "design": {"base": "Si", "second": "Al", "second_percent": 17, "third": "B", "third_percent": 23, "fourth": null, "fourth_percent": 0, "nitrogen": 35}, "nominal_atomic_percent": {"Al": 6.71, "B": 9.08, "N": 21.18, "O": 39.33, "Si": 23.7}, "method": "One cell of this glass, which learned potentials quenched from the melt and DFT then relaxed. One cell's values scatter about the glass's. Springs kept the hot anions from pairing. So fast a quench leaves more disorder than a real glass has, and the composition may really crystallise or unmix. VASP then calculated the cells in r²SCAN+rVV10 at one k-point, without spin. A cell counts as relaxed if no force is over 0.15 eV/Å. A learned potential proposes how the ions follow a strain or a field, and directions in which it slides are pinned. That can leave one cell's modulus a fifth too high. The moduli are Voigt's averages, an upper bound. Neighbours are counted within 1.32 times the cation's usual distance to its three nearest anions, and their means are over the cations. The mean bond length averages each kind of bond's median. The formation energy is from the elements' crystals and molecules, whose runs had their own cutoff and k-meshes, with no correction. The electrons' responses are plain r²SCAN's. The spectrum is of independent electrons on a finer mesh, with the empty bands raised by HSE06's shift. Tauc's line is fitted where α is 30,000 to 200,000 per cm, and no gap is given where it ends well below the cells' lowest transitions. The index is at 633 nm, from ε∞ in a finite field, with that spectrum's dispersion.", "check_against_measurements": {"summary": "Against measurements on dense films and bulk glasses of oxides and oxynitrides, this method's mean error, and its root-mean-square error in a change, were: density 1% low and 5% (45 cases); Young's modulus 18% low and 21% (29 cases); index 1% high and 3% (34 cases); dielectric constant κ 3% low and 37% (76 cases); Tauc gap 13% low and 23% (31 cases, and 1 with no value). Over amorphous materials of all sorts, they were 1% high and 2% for 50 bond lengths, and 1% high and 13% for 53 coordination numbers. No formation energy or thermal conductivity was compared.", "properties": {"density": {"bar": "met", "least_change_taken_as_resolved": "12%"}, "Young's modulus": {"bar": "missed, with an error in a change of 21% (23% among films), against a bar of 11% and 64% for predicting no change", "least_change_taken_as_resolved": "26%"}, "refractive index": {"bar": "missed, with an error in a change of 4.1% among films, against a bar of 3.5% and 19% for predicting no change", "least_change_taken_as_resolved": "7%"}, "dielectric constant κ": {"bar": "missed, with an error in a change of 37% (45% among films), against a bar of 15% and 90% for predicting no change", "least_change_taken_as_resolved": "57%"}, "Tauc gap": {"bar": "missed, with an error in a change of 23%, against a bar of 9% and 39% for predicting no change", "least_change_taken_as_resolved": "26%"}, "mean bond length": {"bar": "missed, with an error in a change of 2.7% among films, against a bar of 2% and 22% for predicting no change", "least_change_taken_as_resolved": "4%"}, "mean coordination number": {"bar": "missed, with an error in a change of 13% (15% among films), against a bar of 10% and 69% for predicting no change", "least_change_taken_as_resolved": "17%"}}}, "caution": "Some of these results are doubtful; see the notes after them.", "atoms_in_the_cell": {"Al": 7, "B": 9, "N": 22, "O": 41, "Si": 25}, "density_g_per_cm3": 2.522, "youngs_modulus_gpa": 110.791, "mean_coordination": 3.805, "mean_bond_length_angstrom": 1.66, "formation_energy_ev_per_atom": -2.15, "bulk_modulus_gpa": 81.564, "shear_modulus_gpa": 43.495, "failures": [], "structure_from_the_learned_potential": {"cubic_cell_side_angstrom": 10.897, "positions_angstrom": {"Al": [[10.322, 9.296, 2.325], [6.216, 3.392, 2.622], [0.459, 6.29, 2.258], [8.253, 10.885, 6.917], [6.429, 2.755, 6.9], [5.535, 5.532, 0.131], [9.099, 2.556, 6.616]], "B": [[3.578, 9.168, 4.018], [8.113, 1.262, 10.823], [8.63, 6.259, 3.01], [9.515, 9.848, 4.826], [4.01, 3.477, 7.746], [8.704, 1.999, 2.304], [4.433, 7.876, 1.806], [6.401, 6.26, 2.139], [0.292, 8.183, 9.596]], "N": [[9.729, 8.21, 9.776], [1.577, 7.902, 5.826], [7.426, 2.063, 2.999], [2.07, 1.809, 2.504], [7.863, 10.799, 10.376], [10.413, 8.996, 4.123], [7.862, 3.818, 7.719], [7.243, 6.666, 3.25], [5.443, 6.934, 1.387], [2.238, 9.756, 3.784], [5.905, 4.281, 4.246], [4.529, 8.832, 2.945], [4.784, 3.704, 6.672], [3.157, 3.27, 8.752], [7.61, 1.558, 5.905], [7.935, 7.137, 8.028], [9.909, 3.718, 5.452], [9.819, 5.73, 7.397], [1.188, 4.343, 9.634], [7.015, 10.036, 7.853], [0.585, 4.443, 2.997], [0.477, 7.622, 8.281]], "O": [[3.602, 3.002, 4.34], [4.517, 10.595, 7.168], [5.888, 1.709, 8.127], [2.981, 8.66, 7.829], [2.49, 3.919, 0.987], [9.663, 1.062, 7.566], [3.269, 7.777, 1.061], [0.797, 10.156, 7.466], [2.477, 10.267, 1.149], [0.182, 5.811, 0.594], [7.656, 2.337, 10.092], [9.166, 9.657, 6.119], [1.518, 6.931, 3.704], [1.125, 1.474, 8.882], [4.728, 2.851, 1.97], [9.8, 2.45, 2.999], [1.28, 5.23, 5.956], [9.106, 9.327, 1.161], [7.424, 5.766, 5.858], [6.671, 4.86, 9.873], [8.836, 1.522, 1.051], [4.041, 8.875, 5.288], [0.78, 8.168, 1.766], [5.41, 8.01, 7.456], [9.696, 6.85, 2.606], [6.53, 4.893, 1.622], [4.289, 0.588, 3.084], [9.309, 4.385, 10.014], [10.362, 10.692, 9.81], [0.078, 3.095, 0.733], [0.21, 10.842, 2.231], [0.42, 3.317, 7.384], [8.672, 4.888, 3.554], [8.95, 0.041, 4.132], [3.559, 5.667, 5.039], [6.529, 8.512, 9.966], [6.012, 10.205, 1.312], [5.183, 10.725, 9.774], [6.441, 10.622, 4.005], [3.989, 5.31, 10.299], [1.376, 8.647, 10.259]], "Si": [[4.396, 4.231, 5.046], [2.767, 4.32, 10.324], [7.85, 3.836, 9.529], [7.553, 0.902, 4.254], [2.006, 8.754, 0.84], [7.14, 5.37, 4.366], [10.768, 4.45, 10.73], [1.768, 0.078, 2.466], [9.215, 9.711, 10.52], [4.248, 9.019, 6.891], [1.24, 3.234, 1.884], [9.672, 7.251, 8.308], [6.365, 10.026, 10.645], [1.429, 3.025, 8.607], [10.103, 3.833, 3.777], [1.444, 8.623, 7.354], [5.392, 10.297, 2.797], [0.061, 0.347, 8.426], [3.698, 2.105, 2.947], [2.079, 6.376, 5.183], [10.824, 4.649, 6.557], [8.127, 5.569, 7.278], [1.102, 8.592, 4.347], [6.766, 8.391, 8.305], [5.65, 0.144, 8.242]]}}, "structure_relaxed_by_dft": {"cubic_cell_side_angstrom": 10.873, "positions_angstrom": {"Al": [[10.272, 9.242, 2.342], [6.213, 3.365, 2.558], [0.48, 6.284, 2.241], [8.242, 10.851, 6.919], [6.459, 2.74, 6.886], [5.518, 5.554, 0.099], [9.177, 2.547, 6.651]], "B": [[3.553, 9.141, 4.025], [8.086, 1.299, 10.779], [8.621, 6.265, 2.979], [9.491, 9.779, 4.845], [4.02, 3.458, 7.681], [8.702, 1.989, 2.29], [4.42, 7.876, 1.804], [6.388, 6.268, 2.11], [0.284, 8.181, 9.587]], "N": [[9.698, 8.324, 9.662], [1.554, 7.83, 5.846], [7.432, 2.044, 2.99], [2.052, 1.802, 2.492], [7.836, 10.81, 10.346], [10.367, 8.912, 4.142], [7.872, 3.83, 7.69], [7.24, 6.656, 3.215], [5.428, 6.942, 1.367], [2.211, 9.726, 3.805], [5.906, 4.259, 4.183], [4.513, 8.815, 2.952], [4.82, 3.701, 6.627], [3.133, 3.274, 8.664], [7.649, 1.565, 5.916], [7.91, 7.116, 8.037], [9.913, 3.696, 5.412], [9.781, 5.786, 7.26], [1.18, 4.336, 9.585], [6.971, 10.019, 7.835], [0.595, 4.444, 2.963], [0.513, 7.478, 8.341]], "O": [[3.601, 2.992, 4.311], [4.461, 10.55, 7.178], [5.843, 1.713, 8.099], [2.979, 8.572, 7.848], [2.495, 3.881, 0.939], [9.661, 1.011, 7.583], [3.251, 7.77, 1.061], [0.764, 10.03, 7.541], [2.454, 10.266, 1.167], [0.207, 5.835, 0.57], [7.619, 2.383, 10.066], [9.145, 9.599, 6.143], [1.51, 6.893, 3.709], [1.176, 1.448, 8.792], [4.72, 2.809, 1.929], [9.809, 2.428, 2.985], [1.337, 5.147, 5.99], [9.067, 9.29, 1.164], [7.351, 5.777, 5.826], [6.65, 4.9, 9.81], [8.818, 1.563, 1.02], [4.011, 8.833, 5.295], [0.78, 8.159, 1.781], [5.395, 7.97, 7.463], [9.695, 6.848, 2.58], [6.511, 4.887, 1.577], [4.271, 0.575, 3.112], [9.288, 4.436, 9.97], [10.365, 10.766, 9.895], [0.063, 3.113, 0.71], [0.171, 10.8, 2.265], [0.235, 3.307, 7.446], [8.677, 4.882, 3.536], [8.938, 0.003, 4.143], [3.574, 5.649, 5.003], [6.522, 8.511, 9.965], [6.017, 10.204, 1.336], [5.152, 10.715, 9.775], [6.427, 10.611, 4.045], [3.973, 5.315, 10.244], [1.348, 8.686, 10.25]], "Si": [[4.416, 4.215, 5.009], [2.763, 4.309, 10.252], [7.831, 3.872, 9.483], [7.565, 0.904, 4.265], [1.994, 8.751, 0.844], [7.129, 5.353, 4.328], [10.75, 4.474, 10.684], [1.731, 0.075, 2.488], [9.196, 9.752, 10.52], [4.226, 8.968, 6.896], [1.24, 3.228, 1.857], [9.651, 7.248, 8.27], [6.347, 10.026, 10.64], [1.403, 3.019, 8.557], [10.099, 3.82, 3.75], [1.437, 8.504, 7.401], [5.392, 10.271, 2.825], [0.077, 0.314, 8.458], [3.687, 2.087, 2.923], [2.084, 6.322, 5.186], [10.783, 4.651, 6.515], [8.093, 5.581, 7.229], [1.089, 8.545, 4.372], [6.747, 8.375, 8.304], [5.607, 0.146, 8.231]]}}, "notes_on_the_results": {"known_limit": "Over the 6 cells of amorphous Si₆₀B₂₃Al₁₇ oxynitride with 35% N, 8 of the 54 B atoms have only two neighbours. The learned potential's fast quench often leaves such atoms, so boron's coordination here, and the properties that depend on it, needn't be a real glass's."}, "run_times": ["melt and quench on the learned potential PET-MAD-S 1.6 (with VASP's single points, to correct its pressure), 6 runs (96 to 104 atoms): 4,041 to 5,951 s each on 4 vCPUs (AMD EPYC).", "r²SCAN+rVV10 relaxation in VASP, 6 runs (96 to 104 atoms): 115 to 322 s each on 16 vCPUs (AMD EPYC, Intel Xeon).", "r²SCAN response to a field in VASP, 4 runs (96 to 101 atoms): 503 to 702 s each on 16 vCPUs (AMD EPYC).", "r²SCAN+rVV10 force constants in VASP, 4 runs (96 to 101 atoms): 294 to 602 s each on 16 vCPUs (AMD EPYC, Intel Xeon).", "r²SCAN+rVV10 elastic constants in VASP, 6 runs (96 to 104 atoms): 373 to 671 s each on 16 vCPUs (AMD EPYC, Intel Xeon).", "HSE06 levels in VASP, 4 runs (96 to 101 atoms): 61 to 114 s each on 16 vCPUs (AMD EPYC, Intel Xeon).", "r²SCAN optical spectrum in VASP, 4 runs (96 to 101 atoms): 239 to 571 s each on 16 vCPUs (AMD EPYC, Intel Xeon)."]}